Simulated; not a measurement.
{"formula": "CdCrSnS4", "space_group": "Imma", "property": "magnetic ground state among collinear orders", "method": {"name": "r²SCAN", "program": "dft", "known_error": "On metals of V to Ni other than oxides and halides in our tests, it told rightly whether a magnet has a net moment or is an antiferromagnet in 82 of 96, made strong magnets' net moments 14% too large on average, and gave moments to 13 of 22 that have no magnetic order. Its competing phases and elements may have used any of our builds. Put on one zero, their energies agreed within 0.13 meV per atom in nine of ten, but about one magnetic run in fifty ended in another state."}, "notes": ["The moments are spins alone, and a site's is that within a sphere whose radius is about 0.4 of its atom's shortest bond.", "A label such as S1 counts that element's sites, in the structure's order.", "The values with spin–orbit coupling rest on a further run, with no atom moved and the spins started along c. All the others leave it out.", "The polarisation is averaged over about 0.1 eV.", "Moments that are too large can reverse the polarisation's sign, as they do in iron.", "In our tests r²SCAN made most magnetic metals' net moments too large, a few by over half. A weak moment can be several times too large, and even a large one may not be real.", "Without a U, r²SCAN can turn an insulating sulfide or selenide with moments into a metal, as r²SCAN did GaV₄S₈ in our tests, though most such metals had no gap in HSE06 either."], "caution": "Some of these results are doubtful; see the notes after them.", "structure": {"cell": {"a": 7.405, "b": 7.564, "c": 10.775}, "sites": [["Cd", "4e", 0, 0.25, 0.6297], ["Cr", "4c", 0.25, 0.25, 0.25], ["Sn", "4a", 0, 0, 0], ["S", "8h", 0, 0.0362, 0.2447], ["S", "8i", 0.2462, 0.25, 0.0278]], "relaxed_in": "r²SCAN", "starting_structure": "a calculated one from the Alexandria database"}, "values": {"magnetic_order": "ferromagnetic", "kind_of_order_is_decided_in_this_method": true, "net_moment_μB_per_formula_unit": 2.36, "magnetisation_T": 0.18, "site_moments_μB": {"Cr": 2.63, "Sn": -0.1, "S1": -0.09, "S2": -0.09}, "spin_polarisation_at_fermi_level_percent": 29, "with_spin_orbit": {"sizes_of_spin_moments_μB": {"Cr": 2.6}, "net_spin_moment_μB_per_formula_unit": 2.32}, "without_it_on_the_same_k_points": {"sizes_of_spin_moments_μB": {"Cr": 2.6}, "net_spin_moment_μB_per_formula_unit": 2.31}, "list_of_orders": [{"order": "parallel spins", "energy_meV_per_magnetic_atom": 0}, {"order": "spins opposed in none of the Cr–Cr pairs at 3.70 Å and half at 6.58 Å", "energy_meV_per_magnetic_atom": 61}, {"order": "spins opposed in half of the Cr–Cr pairs at 3.70 Å and none at 6.58 Å", "energy_meV_per_magnetic_atom": 69}, {"order": "spins opposed in half of the Cr–Cr pairs at 3.70 Å and half at 6.58 Å", "energy_meV_per_magnetic_atom": 76}, {"order": "spins opposed in all of the Cr–Cr pairs at 3.70 Å and none at 6.58 Å", "energy_meV_per_magnetic_atom": 94}]}, "ground_state": {"method": "r²SCAN", "program": "dft", "energy_above_hull_meV_per_atom": 67}, "notes_on_the_results": {"notes": ["By their coarse meshes of k-points, the list's energies can be several meV off.", "This is the lowest state found from nine collinear starts. The list's distances and energies, per Cr, are from rougher runs with fewer k-points, on the structure relaxed from parallel spins. With the two compared states relaxed and with the full k-points, the best other state lies 59 meV per Cr higher. The list leaves out further states, from +101 up."]}}